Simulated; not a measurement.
{"formula": "Pb7SnTe8", "space_group": "Fm-3m", "property": "phonon-limited carrier mobility", "of": {"carriers": "electrons"}, "method": {"name": "An attempt at the Boltzmann equation with all phonons and electron–phonon matrix elements in PBEsol at the structure given", "program": "ABINIT 10.8.3"}, "notes": ["The remaining notes are on the crystal's structure and ground state.", "Without spin–orbit coupling, the gap in r²SCAN+rVV10 of a compound of Pb, Bi or Po can be far wider than the real one, as it is in PbTe and Bi₂Te₃.", "With spin–orbit coupling a gap in r²SCAN+rVV10 is usually too narrow, so it needn't be nearer the real one than the gap without."], "caution": "Some of these results are doubtful; see the notes after them.", "values": {"drift_mobility_300K_cm2_per_V_s": null}, "structure": {"cell": {"a": 12.943}, "sites": [["Pb", "4a", 0, 0, 0], ["Pb", "24d", 0, 0.25, 0.25], ["Sn", "4b", 0.5, 0.5, 0.5], ["Te", "8c", 0.25, 0.25, 0.25], ["Te", "24e", 0.2527, 0, 0]], "relaxed_in": "r²SCAN+rVV10", "starting_structure": "an ordered model of a disordered alloy, made by putting other elements into a structure from the Materials Project or the Crystallography Open Database and relaxing it with the learned potential PET-OMat"}, "ground_state": {"method": "r²SCAN+rVV10", "program": "our DFT code", "energy_above_hull_meV_per_atom": 2, "magnetic_order": "none"}, "notes_on_the_results": {"notes": ["No value is given, since we calculate the scattering in PBEsol, in which this crystal's valence and conduction bands overlap or lie under 0.1 eV apart, or else meet once spin–orbit coupling is added."], "on_the_method": {"known_error": "It leaves out defects, dopants, polarons and two-phonon scattering, and our tests, in which ten mobilities came out 0.7 to 3.2 times those measured, had no run that failed a check, as this one did."}}, "run_times": {"this_property": ["ABINIT, PBEsol search for band valleys with its ground state (16 atoms, bands with spin–orbit coupling): 1.8 h on 32 vCPUs (AMD EPYC)."]}}